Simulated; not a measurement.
{"formula": "Ba2ScPt4Sn3", "space_group": "P-4m2", "property": "orbital make-up of the electronic states", "method": {"name": "r²SCAN, with Löwdin's projections of the states", "program": "our DFT code", "known_error": "In our tests on 61 crystals, our DFT code and VASP agreed within 0.05 eV on a centre and 1 point on a share nine times in ten, but another choice of orbitals often changes a share by 10 to 60% of itself, and typically moves a centre by 0.1 eV, or by 0.3 for an early metal's d and 0.7 for a metal's p."}, "notes": ["Our DFT code projects the states on free atoms' orbitals, made orthogonal by Löwdin's method, and our own script averages over energy, so counts and shares are approximate.", "A shell's centre is the mean energy of the middle 80% of its filled states, over all its element's atoms, and its marks are the means around their 10% and 90% points. Its count includes its share of the bonds, so a formally empty shell has one too.", "Energies are from the Fermi level, and states are counted down to −12 eV, or −17 for Ba 5p, Sc 3d, Sn 5s and Sn 5p. A shell may have gaps between its marks, so its centre is a mean and needn't be a level. Weight in a distant band can pull a mark far out, and the centre too.", "Densities of states are of both spins, and are converged to about 5%, except beside narrow peaks and in dips. Those at the Fermi level are averaged over about 0.1 eV, so beside a steep edge they take in its tail.", "The rest of the states lies in shells that aren't named, such as most elements' outer s, or in no orbital, as between the atoms. Most metals' empty p shells aren't projected on, so their neighbours' counts and shares take in part of that weight.", "The empty d shell of Ba is projected on for the shares, and not for the counts.", "The d shells of Ba and Sc are wide enough to take in part of the neighbours' states, so their weight in the filled states and at the Fermi level can be too high.", "These states are calculated without spin–orbit coupling, which would split Ba 5p, Pt 5d and Sn 5p."], "structure": {"cell": {"a": 4.682, "c": 11.022}, "sites": [["Ba", "2g", 0, 0.5, 0.2591], ["Sc", "1a", 0, 0, 0], ["Pt", "1c", 0.5, 0.5, 0.5], ["Pt", "1d", 0, 0, 0.5], ["Pt", "2g", 0, 0.5, 0.8687], ["Sn", "1b", 0.5, 0.5, 0], ["Sn", "2g", 0, 0.5, 0.6214]], "relaxed_in": "r²SCAN", "starting_structure": "a calculated one from the Alexandria database"}, "values": {"filled_shells": {"Ba 5p": {"electrons_per_atom": 6.0, "centre_eV": -13.44, "lower_mark_eV": -13.6, "upper_mark_eV": -12.6}, "Sc 3d": {"electrons_per_atom": 1.7, "centre_eV": -2.4, "lower_mark_eV": -5.1, "upper_mark_eV": -0.2}, "Pt 5d": {"electrons_per_atom": 9.2, "centre_eV": -3.3, "lower_mark_eV": -4.5, "upper_mark_eV": -1.9}, "Sn 5s": {"electrons_per_atom": 1.5, "centre_eV": -7.66, "lower_mark_eV": -9.0, "upper_mark_eV": -2.1}, "Sn 5p": {"electrons_per_atom": 3.0, "centre_eV": -3.06, "lower_mark_eV": -5.6, "upper_mark_eV": -0.4}}, "states_at_the_fermi_level_per_eV_per_atom": 0.49, "mean_states_per_eV_per_atom_in_ranges_from_the_fermi_level": {"−1.5 to 0 eV": 0.51, "−0.3 to 0 eV": 0.62, "0 to 0.3 eV": 0.52, "0 to 1.5 eV": 0.52}, "shares_at_the_fermi_level_percent": {"Sn 5p": 33, "Ba 5d": 20, "Pt 5d": 19, "Sc 3d": 13, "Sn 5s": 2, "the rest": 13}, "states_at_the_fermi_level_per_eV_per_atom_of_its_element": {"Ba 5d": 0.49, "Sc 3d": 0.64, "Pt 5d": 0.23, "Sn 5s": 0.038, "Sn 5p": 0.53}}, "ground_state": {"method": "r²SCAN", "program": "our DFT code", "energy_above_hull_meV_per_atom": 79, "magnetic_order": "none"}, "notes_on_the_results": {"notes": ["Within 1.5 eV of the Fermi level the density of states, per eV and atom and averaged over about 0.1 eV, is highest (0.80) at +0.75 eV. It stays above half of that from −0.97 to +1.03 eV. Within 1.5 eV of the Fermi level it is lowest (0.20) at the upper end of that range."]}, "run_times": {"this_property": ["Our DFT code, r²SCAN single point with density of states, 2 runs (10 atoms, 256 k-points, 1,176-point k-mesh for the density of states): 51 to 78 s each on 16 vCPUs (Intel Xeon).", "Of these, the runs added for the analysis of the shells (methods run: r²SCAN) used 14 vCPU-minutes.", "Of these, the runs added for the analysis of the Fermi level (methods run: r²SCAN) used 21 vCPU-minutes.", "A calculation may also rest on runs that weren't added for it."]}}